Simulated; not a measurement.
{"formula": "Cs3KNa2Bi2", "space_group": "P3m1", "property": "refractive index and optical absorption", "method": {"name": "r²SCAN+rVV10 by independent particles, moved to HSE06's gap, without excitons, local fields, phonons or spin–orbit coupling", "program": "dft", "known_error": "In our test on PbTe, whose gap spin–orbit coupling nearly closes, this method falsely made it a solar cell of 28% efficiency."}, "notes": ["If p, d or f levels of Bi form a band edge, spin–orbit coupling mixes them, which can brighten a weak or forbidden transition, though not one that parity forbids, and can shrink the spread between polarisations.", "The onsets share the error of HSE06's gap. In our tests on 56 compounds of Tl, Pb or Bi, HSE06 without spin–orbit coupling missed the measured gap by 0.5 eV on average, and was usually too wide.", "The remaining notes are on the crystal's structure and ground state.", "Without spin–orbit coupling, the gap in r²SCAN+rVV10 of a compound of Pb, Bi or Po can be far wider than the real one, as it is in PbTe and Bi₂Te₃.", "With spin–orbit coupling a gap in r²SCAN+rVV10 is usually too narrow, so it needn't be nearer the real one than the gap without."], "caution": "Some of these results are doubtful; see the notes after them.", "structure": {"cell": {"a": 5.819, "c": 12.228}, "sites": [["Cs", "1a", 0, 0, 0], ["Cs", "1a", 0, 0, 0.3305], ["Cs", "1b", "1/3", "2/3", 0.5056], ["K", "1b", "1/3", "2/3", 0.8288], ["Na", "1c", "2/3", "1/3", 0.1606], ["Na", "1c", "2/3", "1/3", 0.6844], ["Bi", "1a", 0, 0, 0.6768], ["Bi", "1b", "1/3", "2/3", 0.1618]], "relaxed_in": "r²SCAN+rVV10", "starting_structure": "a calculated one from the Open Quantum Materials Database"}, "values": {"refractive_index_at_long_wavelengths": 2.8, "electronic_permittivity": 7.85, "refractive_index_at_589_nm": 3.2, "refractive_index_at_589_nm_by_polarisation": {"across c": 3.12, "along c": 3.4}, "birefringence_at_long_wavelengths": 0.166, "birefringence_at_589_nm": 0.287, "abbe_number": null, "onset_of_direct_absorption_at_1_per_μm_eV": 0.82, "onset_above_band_gap_eV": 0.28, "onset_of_direct_absorption_at_10_per_μm_eV": 1.69, "direct_absorption_at_589_nm_per_μm": 33, "efficiency_of_an_ideal_solar_cell_0.5_μm_thick_by_direct_absorption_percent": 13.6}, "ground_state": {"method": "r²SCAN+rVV10", "program": "dft", "energy_above_hull_meV_per_atom": 16, "magnetic_order": "none"}, "notes_on_the_results": {"notes": ["Spin–orbit coupling takes much of HSE06's gap, so this spectrum, which lacks it, may be far from the real one.", "Every transition is moved up by 0.11 eV, which makes the least direct gap 0.54 eV, as in HSE06. That is also its band gap.", "The transition across r²SCAN+rVV10's least direct gap, at Γ, is weak: its Kane energy 2|p|²/m is 0.03 eV, as a mean over polarisations (0.04 across c and 0.00 along c). That is summed over the 2 transitions within about 0.03 eV of the lowest. The first transition at that point whose mean Kane energy is 1 eV or more lies 0.24 eV higher.", "Some polarisation reaches 1 per μm at 0.80 eV, and at 0.98 eV all of them do, a spread of 0.18 eV. By axis, it is first reached at 0.80 eV across c and 0.98 eV along c.", "Up to 8 eV, the mean ε₂, smoothed by 0.1 eV, has peaks of 8.8 at 2.1 eV, 9.7 at 2.9 eV, 8.5 at 3.7 eV and 2.0 at 6.5 eV.", "Light of 589 nm lies above the direct gap, so the index there is the real part of a complex one, which we haven't tested and which can change fast with the wavelength. The mean index doesn't rise from 656 nm to 486, where it is 3.25 and 2.58, so it has no Abbe number.", "Sunlight (AM1.5G) offers 65.3 mA/cm² above the band gap of 0.54 eV, of which a film 500 nm thick on a mirror, with no reflection at its front, absorbs 54.1. With only the radiative loss of a perfect absorber with that gap, a film's efficiency would be 13.6%.", "Spin–orbit coupling, which is left out, leaves little or no band gap, and may move the onsets too. A solar cell's efficiency could be far from this one."]}, "run_times": {"this_property": ["HSE06 single point with band energies (8 atoms, 75 k-points, bands at 5 k-points): 79 s on 16 vCPUs (Intel Xeon).", "r²SCAN+rVV10 single point with independent-particle optics (8 atoms, 108 k-points, 102 bands, k·p interpolation between the k-points): 86 s on 4 vCPUs (Intel Xeon).", "r²SCAN+rVV10 single point with independent-particle optics (8 atoms, 108 k-points, 1 k-point for the optics, 12 empty bands): 50 s on 4 vCPUs (Intel Xeon).", "Together these used 30 vCPU-minutes."]}}